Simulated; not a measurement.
{"formula": "Sc4Rh", "space_group": "I4/m", "property": "orbital make-up of the electronic states", "method": {"name": "r²SCAN, with Löwdin's projections of the states", "program": "our DFT code", "known_error": "In our tests on 61 crystals, our DFT code and VASP agreed within 0.05 eV on a centre and 1 point on a share nine times in ten, but another choice of orbitals often changes a share by 10 to 60% of itself, and typically moves a centre by 0.1 eV, or by 0.3 for an early metal's d and 0.7 for a metal's p."}, "notes": ["Our DFT code projects the states on free atoms' orbitals, made orthogonal by Löwdin's method, and our own script averages over energy, so counts and shares are approximate.", "A shell's centre is the mean energy of the middle 80% of its filled states, over all its element's atoms, and its marks are the means around their 10% and 90% points. Its count includes its share of the bonds, so a formally empty shell has one too.", "Energies are from the Fermi level, and states are counted down to −12 eV, or −17 for Sc 3d. A shell may have gaps between its marks, so its centre is a mean and needn't be a level. Weight in a distant band can pull a mark far out, and the centre too.", "Densities of states are of both spins, and are converged to about 5%, except beside narrow peaks and in dips. Those at the Fermi level are averaged over about 0.1 eV, so beside a steep edge they take in its tail.", "The rest of the states lies in shells that aren't named, such as most elements' outer s, or in no orbital, as between the atoms. Most metals' empty p shells aren't projected on, so their neighbours' counts and shares take in part of that weight.", "The d shell of Sc is wide enough to take in part of the neighbours' states, so its weight in the filled states and at the Fermi level can be too high."], "caution": "The crystal's structure or ground state is in some doubt; see the notes after the results.", "structure": {"cell": {"a": 8.063, "c": 3.322}, "sites": [["Sc", "8h", 0.2361, 0.422, 0], ["Rh", "2a", 0, 0, 0]], "relaxed_in": "r²SCAN", "starting_structure": "a calculated one from the Alexandria database"}, "values": {"filled_shells": {"Sc 3d": {"electrons_per_atom": 1.8, "centre_eV": -1.31, "lower_mark_eV": -3.2, "upper_mark_eV": -0.2}, "Rh 4d": {"electrons_per_atom": 8.4, "centre_eV": -2.93, "lower_mark_eV": -3.6, "upper_mark_eV": -2.0}}, "states_at_the_fermi_level_per_eV_per_atom": 0.79, "mean_states_per_eV_per_atom_in_ranges_from_the_fermi_level": {"−1.5 to 0 eV": 0.86, "−0.3 to 0 eV": 0.97, "0 to 0.3 eV": 0.64, "0 to 1.5 eV": 1.27}, "shares_at_the_fermi_level_percent": {"Sc 3d": 77, "Rh 4d": 9, "the rest": 14}, "states_at_the_fermi_level_per_eV_per_atom_of_its_element": {"Sc 3d": 0.76, "Rh 4d": 0.37}}, "ground_state": {"method": "r²SCAN", "program": "our DFT code", "energy_above_hull_meV_per_atom": 46, "magnetic_order": "antiferromagnetic"}, "notes_on_the_results": {"notes": ["Within 1.5 eV of the Fermi level the density of states, per eV and atom and averaged over about 0.1 eV, is highest (1.88) at +0.80 eV. Within 1.5 eV of the Fermi level it is lowest (0.56) at the lower end of that range.", "The remaining notes are on the crystal's structure and ground state.", "Only some starts reach its moments, and DFT often gives such a metal moments that the real one lacks, so this one's may not be real."]}, "run_times": {"this_property": ["Our DFT code, r²SCAN single point with density of states (10 atoms, 275 k-points, 1,280-point k-mesh for the density of states, spin-polarised): 61 s on 16 vCPUs (AMD EPYC)."]}}